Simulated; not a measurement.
{"formula": "CaO", "space_group": "Fm-3m", "property": "relaxed structure and ground state", "method": {"name": "revPBE+D3", "program": "dft", "in_general": "The crystal is relaxed with density functional theory in a plane-wave PAW code, using revPBE+D3, with spin. That is revPBE, a GGA functional, with the D3(BJ) correction for dispersion forces. DFT starts from a learned potential's guess (PET-MAD or PET-OMat) where that lies near the starting structure, and from the starting structure too where the guess goes far. A few collinear magnetic orders are tried wherever a moment survives, and the relaxation keeps the starting symmetry unless such an order lowers it. All this is at 0 K, for perfectly ordered crystals, without zero-point energy, spin–orbit coupling or a Hubbard U."}, "structure": {"cell": {"a": 4.782}, "sites": [["Ca", "4a", 0, 0, 0], ["O", "4b", 0.5, 0.5, 0.5]], "relaxed_in": "revPBE+D3", "starting_structure": "a measured one from the Crystallography Open Database", "before_relaxation": {"space_group": "Fm-3m", "cell": {"a": 4.811}, "sites": [["Ca", "4a", 0, 0, 0], ["O", "4b", 0.5, 0.5, 0.5]]}}, "values": {"volume_Å3_per_atom": 13.67, "density_g_per_cm3": 3.41, "formation_energy_eV_per_atom": -3.068, "band_gap_eV": 3.73, "least_direct_gap_eV": 4.1, "magnetic_order": "none"}, "measured": ["Measured at 300 K: a = 4.811 Å (Fiquet et al., Physics and Chemistry of Minerals, 1999; COD 9006712). The relaxed volume is 1.8% smaller."], "notes_on_the_results": {"notes": ["Relaxed CaO: space group Fm-3m, 2 atoms in the primitive cell, 13.67 Å³ per atom, 3.41 g/cm³", "Neighbours: Ca has 6 O at 2.39 Å [CaO₆ octahedron]. O has 6 Ca at 2.39 Å. The shortest Ca–Ca distance is 3.38 Å.", "Formation energy: −3.068 eV per atom, from fcc Ca (space group Fm-3m) and O₂ molecules.", "Magnetism: no moments survive from a start with parallel spins.", "Band gap (revPBE+D3): 3.73 eV, indirect, from Γ to X. The least direct gap is 4.10 eV, at X."]}, "run_times": {"this_calculation": ["revPBE+D3 single point, 2 runs (2 atoms): 2 s (7×7×7 k-mesh, spin-polarised) and 2 s (11×11×11 k-mesh) on 4 vCPUs (Intel Xeon).", "revPBE+D3 relaxation (2 atoms, 7×7×7 k-mesh, 4 steps): 1 s on 4 vCPUs (Intel Xeon).", "revPBE+D3 single point with band energies, 2 runs (2 atoms, 7×7×7 k-mesh): 1 s (bands at 5 k-points) and 3 s (bands at 73 k-points) on 4 vCPUs (Intel Xeon).", "s-dftd3, D3 dispersion energies at several volumes (2 atoms): 1 s on 4 vCPUs (AMD EPYC).", "Together these used 40 vCPU-seconds."]}}